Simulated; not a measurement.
{"formula": "GdYCBr2", "space_group": "P3m1", "property": "electric field gradients and quadrupole couplings", "method": {"name": "r²SCAN+rVV10", "program": "dft", "known_error": "In our tests on 74 crystals, none a known magnet or with a U, 83 quadrupole couplings lay typically 10% from the measured ones, but small ones can be far off, and in four salts with nearly degenerate d orbitals Fe's Mössbauer splittings were mostly 1.6 to 3 times too large."}, "notes": ["The gradients are for atoms at rest. Vzz is the tensor's principal value of largest size. A coupling is the size of eQVzz/h, for the isotope's tabulated quadrupole moment Q (Stone, IAEA, INDC(NDS)-0833, 2021). A site's number counts its element's sites in the structure's order.", "Spin–orbit coupling is left out, which can move the gradients at and beside Gd. In our tests it moved some heavy elements' by next to nothing, and Bi's in Bi₂Se₃ by over half.", "The gradient at Gd is less sure than the known error says: in our tests on three metals, Gd's was 0.4 to 1.6 times the measured one.", "The gradients are those of the magnetic state, whose order, uneven filling of the orbitals or slight distortion can give a site a gradient or an asymmetry that the structure's symmetry forbids. Where it makes a site's atoms differ, the largest is given. An NQR line leaves out the hyperfine field of that order, which would split it.", "The remaining notes are on the crystal's structure and ground state.", "r²SCAN+rVV10 can choose the wrong magnetic order, or give one to a crystal that really has none."], "caution": "The crystal's structure or ground state is in some doubt; see the notes after the results.", "structure": {"cell": {"a": 3.771, "c": 9.76}, "sites": [["Gd", "1a", 0, 0, 0], ["Y", "1b", "1/3", "2/3", 0.2758], ["C", "1c", "2/3", "1/3", 0.1389], ["Br", "1a", 0, 0, 0.4711], ["Br", "1b", "1/3", "2/3", 0.8002]], "relaxed_in": "r²SCAN+rVV10", "starting_structure": "a calculated one from the Open Quantum Materials Database"}, "values": {"sites": {"Gd": {"Vzz_1e21_V_per_m2": 0.76, "asymmetry": 0.0, "isotope": "155Gd", "quadrupole_coupling_size_MHz": 23.3, "highest_NQR_line_MHz": 11.7}, "Y": {"Vzz_1e21_V_per_m2": 0.61, "asymmetry": 0.0}, "C": {"Vzz_1e21_V_per_m2": 0.174, "asymmetry": 0.0}, "Br1": {"Vzz_1e21_V_per_m2": 3.94, "asymmetry": 0.0, "Vzz_axis": "along c", "isotope": "79Br", "quadrupole_coupling_size_MHz": 29.4, "highest_NQR_line_MHz": 14.7}, "Br2": {"Vzz_1e21_V_per_m2": 4.48, "asymmetry": 0.0, "Vzz_axis": "along c", "isotope": "79Br", "quadrupole_coupling_size_MHz": 33.5, "highest_NQR_line_MHz": 16.7}}}, "ground_state": {"method": "r²SCAN+rVV10", "program": "dft", "energy_above_hull_meV_per_atom": 8, "magnetic_order": "ferromagnetic", "kind_of_order_is_decided_in_this_method": false}, "notes_on_the_results": {"notes": ["By Löwdin's projections, Br1's p orbital along the axis of Vzz holds 1.77 electrons, and the two across it 1.79 each on average; Br2's p orbital along the axis of Vzz holds 1.76 electrons, and the two across it 1.78 each on average. These counts move charge from anions to cations, so they compare only between sites with like neighbours, and to about 0.03 electron. In our tests an imbalance of under 0.2 electron followed the gradient poorly.", "The remaining notes are on the crystal's structure and ground state.", "The magnetic order is undecided, since the lowest states are too close to rank with confidence.", "The gap depends on the order: in r²SCAN+rVV10 and on the same k-points, another state, with opposed spins and no net moment, has a gap that is 0.06 eV wider.", "At its size, the gap in r²SCAN+rVV10 is typically 20 to 40% too narrow, by our tests, and can be under half the real one."]}, "run_times": {"this_property": ["r²SCAN+rVV10 single point with electric field gradients (5 atoms, 576 k-points, spin-polarised): 1.8 min on 4 vCPUs (Intel Xeon).", "r²SCAN+rVV10 single point (5 atoms, 576 k-points, spin-polarised): 1.9 min on 4 vCPUs (Intel Xeon).", "Together these used 15 vCPU-minutes."]}}